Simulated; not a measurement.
{"formula": "Rb2PuTa2O7", "space_group": "I4/mmm", "property": "band gap", "method": {"name": "HSE06, without phonons or spin–orbit coupling", "program": "dft", "known_error": "In our tests HSE06 left no gap in two magnets that are measured to have one of about 1 eV or more."}, "notes": ["The calculation keeps the crystal's symmetry, so it could miss a gap that needs orbitals or charges to order, or atoms to pair.", "The remaining notes are on the crystal's structure and ground state.", "A partly filled 5f shell has several states in r²SCAN, and a calculation can end in one that is up to 0.1 eV per atom above the lowest, with another gap and another ranking of the magnetic orders.", "r²SCAN puts the filled 5f levels of plutonium too high and the empty ones too low, which can close a gap, and then makes its magnetic order unreliable.", "Without a U, r²SCAN can turn an insulating oxide or halide with moments into a metal.", "r²SCAN can give a metal moments that are too large, or that the real one lacks, and can choose the wrong order."], "caution": "The crystal's structure or ground state is in some doubt; see the notes after the results.", "values": {"band_gap_eV": 0.0}, "structure": {"cell": {"a": 4.011, "c": 22.442}, "sites": [["Rb", "4e", 0, 0, 0.1925], ["Pu", "2a", 0, 0, 0], ["Ta", "4e", 0, 0, 0.4076], ["O", "2b", 0, 0, 0.5], ["O", "4e", 0, 0, 0.325], ["O", "8g", 0, 0.5, 0.0809]], "relaxed_in": "r²SCAN", "starting_structure": "a calculated one from the Alexandria database"}, "ground_state": {"method": "r²SCAN", "program": "dft", "energy_above_hull_meV_per_atom": 18, "band_gap_eV": 0.0, "band_gap_with_spin_orbit_eV": 0.0, "magnetic_order": "ferromagnetic", "kind_of_order_is_decided_in_this_method": false}, "notes_on_the_results": {"notes": ["Neither spin has a gap at the Fermi level in HSE06.", "The remaining notes are on the crystal's structure and ground state.", "The ground state's moments on plutonium are the spins alone, without the orbital moments that spin–orbit coupling brings. The real moments on plutonium, and their order, may be quite different, or they may vanish.", "The magnetic order is undecided, since the lowest states are too close to rank with confidence."]}, "run_times": {"this_property": ["HSE06 single point with band energies, 2 runs (12 atoms, 147 k-points, bands at 9 k-points, spin-polarised): 30 to 48 min each on 16 vCPUs (Intel Xeon).", "PBEsol+U single point, 3 runs (12 atoms, 25 k-points, spin-polarised): 14 to 17 s each on 4 vCPUs (Intel Xeon), summing to 46 s.", "PBEsol+U search for the lowest filling of the orbitals (12 atoms, 25 k-points, spin-polarised, light settings): 67 s on 4 vCPUs (Intel Xeon).", "Together these used 21 vCPU-hours."]}}